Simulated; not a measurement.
{"formula": "Y3In2Ga3O12", "space_group": "Ia-3d", "property": "spin–orbit splittings at the band edges", "method": {"name": "r²SCAN with spin–orbit coupling", "program": "dft", "known_error": "In our tests on 11 semiconductors with no atom heavier than tellurium, r²SCAN's split-off energies were typically 5% under the measured ones (in Carrier and Wei, arXiv:cond-mat/0403409), while its gaps are usually too narrow, and its spin splittings have had only one test against measurement (Sakano et al., arXiv:1205.3005)."}, "notes": ["The bands, and so the gap, were made self-consistent with spin–orbit coupling, with no atom moved.", "The crystal has an inversion, which with time reversal keeps every level twofold, so no band's spins are split.", "The remaining notes are on the crystal's structure and ground state.", "The gap in r²SCAN is typically 20 to 30% too narrow, by our tests."], "structure": {"cell": {"a": 12.585}, "sites": [["Y", "24c", 0.125, 0, 0.25], ["In", "16a", 0, 0, 0], ["Ga", "24d", 0.375, 0, 0.25], ["O", "96h", 0.0281, 0.0605, 0.6573]], "relaxed_in": "r²SCAN", "starting_structure": "a calculated one from the Materials Project"}, "values": {"r²SCAN_gap_without_the_coupling_eV": 3.53, "r²SCAN_gap_with_the_coupling_eV": 3.53, "valence_top_at": "Γ", "conduction_bottom_at": "Γ", "valence_spin_splitting_meV": 0, "valence_spin_splitting_coefficient_α_eV_Å": 0, "conduction_spin_splitting_meV": 0, "conduction_spin_splitting_coefficient_α_eV_Å": 0}, "measured": ["Measured on Y3In2Ga3O12 (Ia-3d): band gap 4.96 eV (powder, Cr3+-doped phosphor host)."], "ground_state": {"method": "r²SCAN", "program": "dft", "energy_above_hull_meV_per_atom": 0, "magnetic_order": "none"}, "notes_on_the_results": {"notes": ["Without the coupling, the valence edge at Γ is a threefold level. With it, the second pair of levels there lies 3.3 meV lower than the first, and the third 3.3 meV lower. The closest fit to one threefold level has a split-off energy of 3.3 meV. That doesn't count as a value, since without the coupling another level lies only 69 meV beyond it, and may be among those pairs.", "Without the coupling, the conduction edge isn't a threefold level that lies clear of the other bands, so it gets no split-off energy."]}, "run_times": {"this_property": ["r²SCAN+SOC single point with band energies (80 atoms, 3×3×3 k-mesh, with a search for the band edges over many further k-points): 1.8 min on 16 vCPUs (Intel Xeon)."]}}